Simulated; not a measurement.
{"formula": "TiV2Mo2", "space_group": "Cmcm", "property": "magnetic ground state among collinear orders", "method": {"name": "r²SCAN", "program": "dft", "known_error": "On metals of V to Ni other than oxides and halides in our tests, it told rightly whether a magnet has a net moment or is an antiferromagnet in 82 of 96, made strong magnets' net moments 14% too large on average, and gave moments to 13 of 22 that have no magnetic order. Its competing phases and elements may have used any of our builds. Put on one zero, their energies agreed within 0.13 meV per atom in nine of ten, but about one magnetic run in fifty ended in another state."}, "notes": ["The moments are spins alone, and a site's is that within a sphere whose radius is about 0.4 of its atom's shortest bond.", "A label such as V1 counts that element's sites, in the structure's order.", "The polarisation is averaged over about 0.1 eV.", "Moments that are too large can reverse the polarisation's sign, as they do in iron.", "In our tests r²SCAN made most magnetic metals' net moments too large, a few by over half. A weak moment can be several times too large, and even a large one may not be real."], "caution": "Some of these results are doubtful; see the notes after them.", "structure": {"cell": {"a": 4.225, "b": 15.38, "c": 4.533}, "sites": [["Ti", "4c", 0, 0.1474, 0.25], ["V", "4c", 0, 0.3465, 0.25], ["V", "4c", 0, 0.9545, 0.25], ["Mo", "4c", 0, 0.5467, 0.25], ["Mo", "4c", 0, 0.7541, 0.25]], "relaxed_in": "r²SCAN", "starting_structure": "a calculated one from the Alexandria database"}, "values": {"magnetic_order": "ferromagnetic", "kind_of_order_is_decided_in_this_method": false, "net_moment_μB_per_formula_unit": 0.26, "magnetisation_T": 0.041, "site_moments_μB": {"V1": -0.07, "V2": 0.28, "Mo1": -0.05}, "spin_polarisation_at_fermi_level_percent": 2, "list_of_orders": [{"order": "parallel spins", "energy_meV_per_magnetic_atom": 0}, {"order": "spins opposed in none of the V2–V2 pairs at 2.66 Å and all at 7.01 Å", "energy_meV_per_magnetic_atom": 0.1}, {"order": "spins opposed in half of the V2–V2 pairs at 2.66 Å and half at 7.01 Å (0.3 μB on V)", "energy_meV_per_magnetic_atom": 3.1}, {"order": "no moments", "energy_meV_per_magnetic_atom": 4.9}]}, "ground_state": {"method": "r²SCAN", "program": "dft", "energy_above_hull_meV_per_atom": 45}, "notes_on_the_results": {"notes": ["By their coarse meshes of k-points, the list's energies can be several meV off.", "The magnetic order is undecided, since the lowest states are too close to rank with confidence. The values are for one of them. DFT often gives a metal weak moments that the real one lacks, so this one's may not be real.", "This is the lowest state found from nine collinear starts. The list's distances and energies, per magnetic atom, are from rougher runs with fewer k-points, on the structure relaxed from parallel spins. With the two compared states relaxed and with the full k-points, the best other state lies 0.5 meV per magnetic atom higher. The atoms that count as magnetic here are half of the V."]}}